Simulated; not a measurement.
{"series": "A free film of tetragonal (P4₂/nmc) HfO2 with (101) faces, in a 1×2 cell, at its crystal's own lattice, bare", "what_changes": "the thickness", "about": "These values are gathered from the members' own records, and the series may have further members that aren't given here. A pair of members is compared in the methods that have both. The methods disagree on it if two put it in opposite orders, each by more than any stated margin, and it's otherwise too close to tell if one is within that margin. Signs are counted likewise. A percentage is null where the mean size is within the margin. Agreement between methods doesn't show that they're right.", "quantities": [{"quantity": "the mean surface energy of its two faces, in J/m²", "methods_and_checks": ["Single points, in VASP unless another code is named, on r²SCAN+rVV10 structures that the learned potential PET-MAD searched, at 0 K with static nuclei. One-shot HSE06 is HSE06's energy and levels on r²SCAN+rVV10's orbitals, without self-consistency. r²SCAN+rVV10's bare surface energies, as means over Wulff shapes, against 17 measured on oxides, nearly all by calorimetry on powders: 28% off on average (our mark is 25%), and 7 are too large in size; the changes between them are 79% off (mark 50%), and 37 of 49 go the right way. This missed our marks. The measurements disagree too: monoclinic ZrO2 has 3.45 J/m² by its heat of solution (Radha et al., 2009), and 1.93 by that of adsorbing water (Drazin and Castro, 2015). r²SCAN+rVV10's shifts of the outer atoms, against 18 from diffraction on TiO2, Al2O3, MgO and ZnO: 64% off on average (our mark is 40%), and 12 are too large in size; 16 of 18 have the right sign. This missed our marks. A search with twice the effort, from another seed, found a lower form, by over 0.02 J/m², in 0 of 40 bare films that keep their phase. The largest gain was 0.00 J/m², or 0% of their mean surface energy. The records give the forms so found, but a film with no such start may have missed as much."], "members": [{"member": "5 layers", "note": "A film that we count as having left this phase is 0.06 J/m² lower in r²SCAN+rVV10.", "r²SCAN+rVV10": 1.544, "r²SCAN": 1.296, "PBEsol": 1.224, "LDA": 1.462, "one-shot HSE06": 1.171}, {"member": "6 layers", "note": "A film that we count as having left this phase is 0.06 J/m² lower in r²SCAN+rVV10.", "r²SCAN+rVV10": 1.545, "r²SCAN": 1.297, "PBEsol": 1.224, "LDA": 1.46, "one-shot HSE06": 1.169}], "agreement": {"margin": 0.02, "all methods": {"on_each_member's_sign": {"agree": 2, "disagree": 0}, "on_each_pair's_order": {"agree": 0, "disagree": 0, "too_close_to_tell": 1}}, "r²SCAN against r²SCAN+rVV10": {"on_each_member's_sign": {"agree": 2, "disagree": 0}, "on_each_pair's_order": {"agree": 0, "disagree": 0, "too_close_to_tell": 1}, "mean_difference": -0.248, "mean_absolute_difference_as_percent_of_the_mean_size": 16.1, "mean_absolute_difference_in_changes_between_members_as_percent_of_their_mean_size": null}, "PBEsol against r²SCAN+rVV10": {"on_each_member's_sign": {"agree": 2, "disagree": 0}, "on_each_pair's_order": {"agree": 0, "disagree": 0, "too_close_to_tell": 1}, "mean_difference": -0.321, "mean_absolute_difference_as_percent_of_the_mean_size": 20.8, "mean_absolute_difference_in_changes_between_members_as_percent_of_their_mean_size": null}, "LDA against r²SCAN+rVV10": {"on_each_member's_sign": {"agree": 2, "disagree": 0}, "on_each_pair's_order": {"agree": 0, "disagree": 0, "too_close_to_tell": 1}, "mean_difference": -0.0835, "mean_absolute_difference_as_percent_of_the_mean_size": 5.4, "mean_absolute_difference_in_changes_between_members_as_percent_of_their_mean_size": null}, "one-shot HSE06 against r²SCAN+rVV10": {"on_each_member's_sign": {"agree": 2, "disagree": 0}, "on_each_pair's_order": {"agree": 0, "disagree": 0, "too_close_to_tell": 1}, "mean_difference": -0.374, "mean_absolute_difference_as_percent_of_the_mean_size": 24.2, "mean_absolute_difference_in_changes_between_members_as_percent_of_their_mean_size": null}}}, {"quantity": "the film's energy over the compound's usual crystal, in meV per cation", "methods_and_checks": ["Single points, in VASP unless another code is named, on r²SCAN+rVV10 structures that the learned potential PET-MAD searched, at 0 K with static nuclei. One-shot HSE06 is HSE06's energy and levels on r²SCAN+rVV10's orbitals, without self-consistency. r²SCAN+rVV10's bare surface energies, as means over Wulff shapes, against 17 measured on oxides, nearly all by calorimetry on powders: 28% off on average (our mark is 25%), and 7 are too large in size; the changes between them are 79% off (mark 50%), and 37 of 49 go the right way. This missed our marks. The measurements disagree too: monoclinic ZrO2 has 3.45 J/m² by its heat of solution (Radha et al., 2009), and 1.93 by that of adsorbing water (Drazin and Castro, 2015). r²SCAN+rVV10's shifts of the outer atoms, against 18 from diffraction on TiO2, Al2O3, MgO and ZnO: 64% off on average (our mark is 40%), and 12 are too large in size; 16 of 18 have the right sign. This missed our marks. A search with twice the effort, from another seed, found a lower form, by over 0.02 J/m², in 0 of 40 bare films that keep their phase. The largest gain was 0.00 J/m², or 0% of their mean surface energy. The records give the forms so found, but a film with no such start may have missed as much."], "members": [{"member": "5 layers", "note": "A film that we count as having left this phase is 0.06 J/m² lower in r²SCAN+rVV10.", "r²SCAN+rVV10": 558.5, "r²SCAN": 509.0, "PBEsol": 476.3, "LDA": 522.5, "one-shot HSE06": 482.3}, {"member": "6 layers", "note": "A film that we count as having left this phase is 0.06 J/m² lower in r²SCAN+rVV10.", "r²SCAN+rVV10": 487.0, "r²SCAN": 449.1, "PBEsol": 419.5, "LDA": 454.0, "one-shot HSE06": 427.4}], "agreement": {"margin": 3.0, "all methods": {"on_each_member's_sign": {"agree": 2, "disagree": 0}, "on_each_pair's_order": {"agree": 1, "disagree": 0}}, "r²SCAN against r²SCAN+rVV10": {"on_each_member's_sign": {"agree": 2, "disagree": 0}, "on_each_pair's_order": {"agree": 1, "disagree": 0}, "mean_difference": -43.7, "mean_absolute_difference_as_percent_of_the_mean_size": 8.4, "mean_absolute_difference_in_changes_between_members_as_percent_of_their_mean_size": 16.2}, "PBEsol against r²SCAN+rVV10": {"on_each_member's_sign": {"agree": 2, "disagree": 0}, "on_each_pair's_order": {"agree": 1, "disagree": 0}, "mean_difference": -74.8, "mean_absolute_difference_as_percent_of_the_mean_size": 14.3, "mean_absolute_difference_in_changes_between_members_as_percent_of_their_mean_size": 20.6}, "LDA against r²SCAN+rVV10": {"on_each_member's_sign": {"agree": 2, "disagree": 0}, "on_each_pair's_order": {"agree": 1, "disagree": 0}, "mean_difference": -34.5, "mean_absolute_difference_as_percent_of_the_mean_size": 6.6, "mean_absolute_difference_in_changes_between_members_as_percent_of_their_mean_size": 4.2}, "one-shot HSE06 against r²SCAN+rVV10": {"on_each_member's_sign": {"agree": 2, "disagree": 0}, "on_each_pair's_order": {"agree": 1, "disagree": 0}, "mean_difference": -67.9, "mean_absolute_difference_as_percent_of_the_mean_size": 13.0, "mean_absolute_difference_in_changes_between_members_as_percent_of_their_mean_size": 23.2}}}, {"quantity": "the film's gap, in eV", "methods_and_checks": ["Single points, in VASP unless another code is named, on r²SCAN+rVV10 structures that the learned potential PET-MAD searched, at 0 K with static nuclei. One-shot HSE06 is HSE06's energy and levels on r²SCAN+rVV10's orbitals, without self-consistency. The crystals' ionisation energies in HSE06, one-shot or self-consistent, against 9 from photoemission on oxides and GaN: 7% off on average (our mark is 10%), and 3 are too large in size; the changes between them are 71% off (mark 50%), and 24 of 27 go the right way. This missed our marks. A search with twice the effort, from another seed, found a lower form, by over 0.02 J/m², in 0 of 40 bare films that keep their phase. The largest gain was 0.00 J/m², or 0% of their mean surface energy. The records give the forms so found, but a film with no such start may have missed as much. One-shot gaps are wider than self-consistent ones by 10% in TiO2, 32% in CeO2, and within 5% of them in our other compounds that had both."], "members": [{"member": "5 layers", "note": "A film that we count as having left this phase is 0.06 J/m² lower in r²SCAN+rVV10.", "r²SCAN+rVV10": 4.95, "one-shot HSE06": 6.16}, {"member": "6 layers", "note": "A film that we count as having left this phase is 0.06 J/m² lower in r²SCAN+rVV10.", "r²SCAN+rVV10": 4.95, "one-shot HSE06": 6.15}], "agreement": {"margin": 0.05, "one-shot HSE06 against r²SCAN+rVV10": {"on_each_member's_sign": {"agree": 2, "disagree": 0}, "on_each_pair's_order": {"agree": 0, "disagree": 0, "too_close_to_tell": 1}, "mean_difference": 1.21, "mean_absolute_difference_as_percent_of_the_mean_size": 24.3, "mean_absolute_difference_in_changes_between_members_as_percent_of_their_mean_size": null}}}, {"quantity": "the crystal's ionisation energy through the film's faces, as their mean, in eV", "methods_and_checks": ["Single points, in VASP unless another code is named, on r²SCAN+rVV10 structures that the learned potential PET-MAD searched, at 0 K with static nuclei. One-shot HSE06 is HSE06's energy and levels on r²SCAN+rVV10's orbitals, without self-consistency. The crystals' ionisation energies in HSE06, one-shot or self-consistent, against 9 from photoemission on oxides and GaN: 7% off on average (our mark is 10%), and 3 are too large in size; the changes between them are 71% off (mark 50%), and 24 of 27 go the right way. This missed our marks. A search with twice the effort, from another seed, found a lower form, by over 0.02 J/m², in 0 of 40 bare films that keep their phase. The largest gain was 0.00 J/m², or 0% of their mean surface energy. The records give the forms so found, but a film with no such start may have missed as much. One-shot gaps are wider than self-consistent ones by 10% in TiO2, 32% in CeO2, and within 5% of them in our other compounds that had both."], "members": [{"member": "5 layers", "note": "A film that we count as having left this phase is 0.06 J/m² lower in r²SCAN+rVV10.", "r²SCAN+rVV10": 7.61, "one-shot HSE06": 8.32}, {"member": "6 layers", "note": "A film that we count as having left this phase is 0.06 J/m² lower in r²SCAN+rVV10.", "r²SCAN+rVV10": 7.59, "one-shot HSE06": 8.3}], "agreement": {"margin": 0.05, "one-shot HSE06 against r²SCAN+rVV10": {"on_each_member's_sign": {"agree": 2, "disagree": 0}, "on_each_pair's_order": {"agree": 0, "disagree": 0, "too_close_to_tell": 1}, "mean_difference": 0.71, "mean_absolute_difference_as_percent_of_the_mean_size": 9.3, "mean_absolute_difference_in_changes_between_members_as_percent_of_their_mean_size": null}}}, {"quantity": "the mean surface stress, in N/m", "methods_and_checks": ["Single points, in VASP unless another code is named, on r²SCAN+rVV10 structures that the learned potential PET-MAD searched, at 0 K with static nuclei. One-shot HSE06 is HSE06's energy and levels on r²SCAN+rVV10's orbitals, without self-consistency. It hasn't been checked against measurements. A search with twice the effort, from another seed, found a lower form, by over 0.02 J/m², in 0 of 40 bare films that keep their phase. The largest gain was 0.00 J/m², or 0% of their mean surface energy. The records give the forms so found, but a film with no such start may have missed as much."], "members": [{"member": "5 layers", "note": "A film that we count as having left this phase is 0.06 J/m² lower in r²SCAN+rVV10.", "r²SCAN+rVV10": 4.15}, {"member": "6 layers", "note": "A film that we count as having left this phase is 0.06 J/m² lower in r²SCAN+rVV10.", "r²SCAN+rVV10": 4.01}]}]}